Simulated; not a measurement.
{"formula": "Sr2MgPt4Si3", "space_group": "P-4m2", "property": "plasma frequency and Fermi velocity", "method": {"name": "r²SCAN", "program": "The DFT code and BoltzTraP2 26.3.1", "known_error": "In our tests on 28 metals, its plasma frequencies missed the measured ones by 13% in the median and were mostly too high, most of all in the magnets Fe and FeSn, at 1.7 and 2.6 times the measured."}, "notes": ["BoltzTraP2 interpolated the bands from 276 irreducible k-points. The sums over the Fermi surface are at 300 K, without spin–orbit coupling. The plasma frequency is Drude's, unscreened. All electrons are taken to have one mean free path λ, which isn't calculated. Correlations that make electrons heavier are left out."], "structure": {"cell": {"a": 4.329, "c": 10.092}, "sites": [["Sr", "2g", 0, 0.5, 0.2525], ["Mg", "1a", 0, 0, 0], ["Pt", "1c", 0.5, 0.5, 0.5], ["Pt", "1d", 0, 0, 0.5], ["Pt", "2g", 0, 0.5, 0.8614], ["Si", "1b", 0.5, 0.5, 0], ["Si", "2g", 0, 0.5, 0.6216]], "relaxed_in": "r²SCAN", "starting_structure": "a calculated one from the Alexandria database"}, "values": {"plasma_frequency_eV": 4.27, "rms_fermi_velocity_1e5_m_per_s": 4.88, "resistivity_times_mean_free_path_1e-16_ohm_m2": 14.4, "lowest_plasma_frequency_eV": 3.37, "highest_plasma_frequency_eV": 4.66, "resistivity_times_mean_free_path_along_best_axis_1e-16_ohm_m2": 12.3, "resistivity_times_mean_free_path_along_worst_axis_1e-16_ohm_m2": 22.1}, "ground_state": {"method": "r²SCAN", "program": "dft", "energy_above_hull_meV_per_atom": 52, "magnetic_order": "none"}, "notes_on_the_results": {"notes": ["The plasma frequency is 4.66 eV in the ab plane and 3.37 along c, with a root mean square of 4.27. On their own k-mesh, these sums have 0.55 states per eV and atom at the Fermi level.", "The resistivity times λ is 12.3 × 10⁻¹⁶ Ω m² in the ab plane and 22.1 along c, with a harmonic mean of 14.4."]}, "run_times": {"this_property": ["r²SCAN single point with band energies (10 atoms, 256 k-points, bands at 50 k-points): 28 s on 4 vCPUs (AMD EPYC).", "r²SCAN single point with band energies, 4 runs (10 atoms, 256 k-points): from 14 s (bands at 126 k-points) to 21 s (bands at 320 k-points) on 16 vCPUs (AMD EPYC), summing to 68 s.", "BoltzTraP2, band interpolation and Boltzmann transport, 3 runs (10 atoms, 7 bands): from 3 s (50 irreducible k-points) to 5 s (276 irreducible k-points) on 4 vCPUs (AMD EPYC), summing to 12 s.", "Together these used 21 vCPU-minutes."]}}